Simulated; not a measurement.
{"formula": "YSc2Te4", "space_group": "C2/m", "property": "surface energy and work function", "of": {"face": "(2 0 -1)", "termination": "Te, with Sc at 0.42 Å beneath it as cut"}, "method": {"name": "r²SCAN+rVV10 on a slab", "program": "dft", "known_error": "In our r²SCAN tests, work functions were 0.2 eV too low on average and up to 0.7 (37 faces of 16 crystals), and five elements' mean surface energies within 21% of measurement; compounds' are untested."}, "notes": ["The surface stress is rough: in our test on one face of a metal, it went from 0.8 to 1.9 N/m with the mesh and the thickness.", "The cut breaks 6.0 Sc–Te (2.97 Å) bonds per nm², for the two new faces together.", "The slab is bare and stoichiometric. A learned potential (PET-OMat) chose its cut and starting positions, from which r²SCAN+rVV10 relaxed it. A reconstruction may have been missed, and no other thickness was tried.", "The values leave out spin–orbit coupling."], "caution": "Some of these results are doubtful; see the notes after them.", "values": {"surface_energy_J_per_m2": 0.38, "work_function_eV": 4.01, "tensile_surface_stress_averaged_over_directions_N_per_m": 0.5, "outer_atoms_move_out_from_slab_middle_A": {"Te": 0.05}}, "structure": {"cell": {"a": 15.739, "b": 4.182, "c": 7.232, "beta": 116.53}, "sites": [["Y", "2a", 0, 0, 0], ["Sc", "4i", 0.2538, 0, 0.2726], ["Te", "4i", 0.1247, 0, 0.464], ["Te", "4i", 0.3639, 0, 0.0289]], "relaxed_in": "r²SCAN+rVV10", "starting_structure": "a calculated one from the Alexandria database", "slab": {"atoms": 14, "thickness_A": 12.8, "surface_cell": {"a": 4.18, "b": 8.23, "gamma": 75.3}}}, "ground_state": {"method": "r²SCAN+rVV10", "program": "dft", "energy_above_hull_meV_per_atom": 27, "magnetic_order": "none"}, "notes_on_the_results": {"notes": ["The atoms of so soft a crystal can stay where the learned potential left them, with forces under the limit, so the outer atoms' moves are unsure."]}, "run_times": {"this_property": ["The learned potential PET-OMat, first guess at the structure, which DFT may not use (7 atoms): 7 s on 4 vCPUs (Intel Xeon).", "The learned potential PET-OMat, screening and relaxations of candidate slabs, 3 runs (at most 112 atoms): from 35 s (1 face) to 1.8 min (15 faces) on 16 vCPUs (Intel Xeon), summing to 3.1 min.", "r²SCAN+rVV10 relaxation in a fixed cell, 4 runs (cell with vacuum): from 25 s (14 atoms, 45 k-points, 4 steps) to 2.2 min (28 atoms, 25 k-points, 5 steps) on 16 vCPUs, summing to 4.6 min.", "r²SCAN+rVV10 single point (14 atoms, 91 k-points, cell with vacuum): 2.1 min on 4 vCPUs (Intel Xeon Platinum 8488C).", "r²SCAN+rVV10 single point, 7 runs: from 26 s (7 atoms, 1,001 k-points) to 2.5 min (28 atoms, 49 k-points, cell with vacuum) on 16 vCPUs, summing to 9.0 min.", "Together these used 4.6 vCPU-hours.", "These runs were for 4 cuts of its faces together."]}}